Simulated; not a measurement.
{"formula": "Y2O3", "space_group": "Ia-3", "property": "a dopant's or impurity's charge states, levels and formation energy", "of": {"defect": "interstitial Co"}, "series": ["Guests between the atoms in Y2O3 (Ia-3)", "Co between the atoms in different crystals"], "results": {"r²SCAN": {"method": {"name": "r²SCAN supercell at one k-point, searched from several starting structures in PBEsol, corrected for its size, and set against HSE06's band edges", "program": "VASP 6.6.1 for the supercells and the alignment of the band edges, and our DFT code for the host's permittivities, gap in HSE06 and competing phases, with our own scripts for the search, the relaxations and the size correction", "known_error": "As it's run here, against 10 measured levels of interstitials (all in Si or Ge), this method was 0.08 eV off on average, or 7% of the gap (18% at worst), where guessing mid-gap is 27% off. Any that it didn't find in the gap (2) count as at its edge. That passed our mark. The tests of the method as it's run here weren't blind: the calculation, and our rules for which values count, were refined after results on those cases had been seen, though nothing was fitted to them. Formation energies were checked only for 8 interstitial 3d metals in Si, and were 0.43 eV (16%) from measured ones on average, and mostly too low.", "formation_energies": "They are VASP's, all lowered by 0.06 eV, which is our DFT code's difference from it on single points at a charge of +1, each with its own elements. That is because VASP's PAW files here are lighter. At a charge of +4 the shifted energy still lies about 0.18 eV above our DFT code's."}, "values": {"host_band_gap_in_HSE06_eV": 5.65, "stable_charges": [4, 3, 2, 1, -1, -2], "further_charges_may_be_stable": true, "transition_levels": [{"charges": "+4/+3", "above_valence_band_eV": 0.32, "below_conduction_band_eV": 5.33}, {"charges": "+3/+2", "above_valence_band_eV": 1.1, "below_conduction_band_eV": 4.55}, {"charges": "+2/+1", "above_valence_band_eV": 2.57, "below_conduction_band_eV": 3.08}, {"charges": "+1/-1", "above_valence_band_eV": 4.65, "below_conduction_band_eV": 1.0}, {"charges": "-1/-2", "above_valence_band_eV": 5.55, "below_conduction_band_eV": 0.1}], "formation_energy_with_fermi_level_at_valence_band_top_eV": {"+4": -4.63, "+3": -4.32, "+2": -3.22, "+1": -0.65, "0": 4.03, "-1": 8.65, "-2": 14.21, "-3": 19.86}, "formation_energy_with_fermi_level_in_mid_gap_eV": 2.18, "growth_for_these_energies": {"favours_the_defect": "most", "chemical_potentials_from_elements_at_0_K_eV": {"Co": 0.0}, "in_equilibrium_with": ["elemental Co"]}, "unpaired_electrons": {"+4": 1, "+3": 0, "+2": 3, "+1": 2, "-1": 0, "-2": 1}, "capture_of_a_carrier": {"charge_before": 2, "captures": "electron", "zero_phonon_line_eV": 3.08, "relaxation_energy_eV": 1.56, "mean_phonon_energy_meV": null, "huang_rhys_factor": null, "classical_barrier_to_nonradiative_capture_eV": null, "emission_peak_if_radiative_eV": 1.52, "emission_width_at_300_K_eV": null}}, "bader_charges": {"method": "Bader's partition of r²SCAN's density in our DFT code, on VASP's structures and spins, in units of e. They are usually much smaller than formal charges.", "by_the_cell's_charge": {"+4": {"guest": 1.51, "nearest_neighbours": [{"element": "O", "count": 6, "mean_charge": -1.27, "in_the_perfect_crystal": -1.47}]}, "+3": {"guest": 1.27, "nearest_neighbours": [{"element": "O", "count": 6, "mean_charge": -1.34, "in_the_perfect_crystal": -1.47}]}, "+2": {"guest": 1.13, "nearest_neighbours": [{"element": "O", "count": 4, "mean_charge": -1.41, "in_the_perfect_crystal": -1.47}]}, "+1": {"guest": 0.67, "nearest_neighbours": [{"element": "O", "count": 6, "mean_charge": -1.44, "in_the_perfect_crystal": -1.47}]}, "−1": {"guest": -0.29, "nearest_neighbours": [{"element": "O", "count": 2, "mean_charge": -1.4, "in_the_perfect_crystal": -1.47}]}, "−2": {"guest": -0.65, "nearest_neighbours": [{"element": "O", "count": 2, "mean_charge": -1.39, "in_the_perfect_crystal": -1.47}]}}}, "second_code": {"method": "Our DFT code repeated the stable states in r²SCAN as single points on VASP's structures and spins, with its own PAW files and its own energies of the elements. It then searched each for a lower electronic state, with the spin free and the atoms held. The structures, the band edges, any change in a larger supercell and any hydrogen-like estimate are taken from the first calculation, so those aren't checked.", "levels_above_valence_band": {"(+4/+3)": {"VASP_eV": 0.32, "dft_eV": 0.44, "difference_as_percent_of_the_gap": 2.1}, "(+3/+2)": {"VASP_eV": 1.1, "dft_eV": 1.14, "difference_as_percent_of_the_gap": 0.7}, "(+2/+1)": {"VASP_eV": 2.57, "dft_eV": 2.59, "difference_as_percent_of_the_gap": 0.4}, "(+1/−1)": {"VASP_eV": 4.65, "dft_eV": 4.67, "difference_as_percent_of_the_gap": 0.4}, "(−1/−2)": {"VASP_eV": 5.55, "dft_eV": 5.53, "difference_as_percent_of_the_gap": -0.5}}, "formation_energy_from_the_elements_in_mid_gap": {"VASP_eV": 2.24, "dft_eV": 2.18, "difference_as_percent": -2.9}, "search_by_charge": {"+4": "It found no state more than 0.05 eV lower.", "+3": "It found no state more than 0.05 eV lower.", "+2": "It found no state more than 0.05 eV lower.", "+1": "It found no state more than 0.05 eV lower.", "−1": "It found no state more than 0.05 eV lower.", "−2": "It found no state more than 0.05 eV lower."}}, "g0w0": {"method": "Our DFT code ran G₀W₀ from r²SCAN, without spin–orbit coupling, on the host's own cell, with a k-mesh of 2×2×2, and on the defect's closed shells, with the supercell's 80 sites and one k-point. A closed shell's quasiparticle gives the level with the atoms held, and our own code corrects that for the cell's size, taking its charge as a point. VASP's energy of the relaxation that follows is added where an electron leaves, and subtracted where one arrives. A level that takes several electrons at once is the mean of its steps. These levels weren't converged in the cell's size or checked against measurements, and a d or f level can depend strongly on the functional from which G₀W₀ starts.", "host's_gap_eV": 6.19, "levels": {"(+4/+3)": {"r²SCAN's_level_as_percent_of_HSE06's_gap": 6, "G₀W₀'s_level_above_its_valence_band_eV": 0.1, "as_percent_of_its_gap": 2, "steps": [{"from_charge": 3, "to_charge": 4, "G₀W₀'s_level_with_the_atoms_held_eV": -0.48, "r²SCAN's_relaxation_energy_eV": 0.58}]}, "(−1/−2)": {"r²SCAN's_level_as_percent_of_HSE06's_gap": 98, "G₀W₀'s_level_above_its_valence_band_eV": 6.01, "as_percent_of_its_gap": 97, "steps": [{"from_charge": -1, "to_charge": -2, "G₀W₀'s_level_with_the_atoms_held_eV": 6.72, "r²SCAN's_relaxation_energy_eV": 0.71}]}}}}, "HSE06": {"method": {"name": "HSE06 supercell at one k-point, with the atoms relaxed from where r²SCAN left them after a search in PBEsol, and also from where the other hybrid did, and corrected for its size", "program": "Our DFT code, after the semilocal runs in VASP 6.6.1, with our own scripts for the search, the relaxations and the size correction", "known_error": "As it's run here, against 9 measured levels of interstitials (all in Si or Ge), this method was 0.13 eV off on average, or 12% of the gap (28% at worst), where guessing mid-gap is 26% off. Any that it didn't find in the gap (2) count as at its edge. That missed our pass mark, since it lacked over a fifth of the levels. It gave no value for 1 more. The tests of the method as it's run here weren't blind: the calculation, and our rules for which values count, were refined after results on those cases had been seen, though nothing was fitted to them."}, "values": {"host_band_gap_eV": 5.65, "stable_charges": [4, 3, 2, 1, 0, -1, -2], "transition_levels": [{"charges": "+4/+3", "above_valence_band_eV": 0.07, "below_conduction_band_eV": 5.59}, {"charges": "+3/+2", "above_valence_band_eV": 0.66, "below_conduction_band_eV": 4.99}, {"charges": "+2/+1", "above_valence_band_eV": 2.8, "below_conduction_band_eV": 2.86}, {"charges": "+1/0", "above_valence_band_eV": 5.06, "below_conduction_band_eV": 0.6}, {"charges": "0/-1", "above_valence_band_eV": 5.07, "below_conduction_band_eV": 0.58}, {"charges": "-1/-2", "above_valence_band_eV": 5.52, "below_conduction_band_eV": 0.14}], "capture_of_a_carrier": {"charge_before": 2, "captures": "electron", "zero_phonon_line_eV": 2.86, "relaxation_energy_eV": 1.62, "mean_phonon_energy_meV": null, "huang_rhys_factor": null, "classical_barrier_to_nonradiative_capture_eV": null, "emission_peak_if_radiative_eV": 1.24, "emission_width_at_300_K_eV": null}}}, "DD-RSH-CAM": {"method": {"name": "DD-RSH-CAM supercell at one k-point, with the atoms relaxed from where r²SCAN left them after a search in PBEsol, and also from where the other hybrid did, and corrected for its size", "program": "Our DFT code, after the semilocal runs in VASP 6.6.1, with our own scripts for the search, the relaxations and the size correction", "known_error": "As it's run here, against 9 measured levels of interstitials (all in Si or Ge), this method was 0.23 eV off on average, or 20% of the gap (54% at worst), and mostly too high, where guessing mid-gap is 26% off. Any that it didn't find in the gap (2) count as at its edge. That missed our pass mark, since it lacked over a fifth of the levels. It gave no value for 1 more. The tests of the method as it's run here weren't blind: the calculation, and our rules for which values count, were refined after results on those cases had been seen, though nothing was fitted to them."}, "values": {"host_band_gap_eV": 7.08, "stable_charges": [4, 3, 2, 1, 0, -1, -3], "further_charges_may_be_stable": true, "transition_levels": [{"charges": "+4/+3", "above_valence_band_eV": 0.7, "below_conduction_band_eV": 6.38}, {"charges": "+3/+2", "above_valence_band_eV": 1.35, "below_conduction_band_eV": 5.73}, {"charges": "+2/+1", "above_valence_band_eV": 4.89, "below_conduction_band_eV": 2.19}, {"charges": "+1/0", "above_valence_band_eV": 6.57, "below_conduction_band_eV": 0.51}, {"charges": "0/-1", "above_valence_band_eV": 6.64, "below_conduction_band_eV": 0.44}, {"charges": "-1/-3", "above_valence_band_eV": 6.73, "below_conduction_band_eV": 0.35}], "capture_of_a_carrier": {"charge_before": 1, "captures": "hole", "zero_phonon_line_eV": 4.89, "relaxation_energy_eV": 1.36, "mean_phonon_energy_meV": null, "huang_rhys_factor": null, "classical_barrier_to_nonradiative_capture_eV": null, "emission_peak_if_radiative_eV": 3.53, "emission_width_at_300_K_eV": null}}}}, "agreement": "The functionals r²SCAN, HSE06 and DD-RSH-CAM agree that this defect can turn positive (a donor level) or negative (an acceptor level), but not on its charges: in r²SCAN it is stable at a charge of +4, +3, +2, +1, −1 and −2; in HSE06 at +4, +3, +2, +1, 0, −1 and −2; in DD-RSH-CAM at +4, +3, +2, +1, 0, −1 and −3. A level counts here however deep it is, and needn't dope the crystal. Further charges may be stable in r²SCAN and DD-RSH-CAM. Of the levels that can be compared, (+2/+1) differs most: r²SCAN, HSE06 and DD-RSH-CAM put it 45%, 50% and 69% of the way up their gaps, and differ by 24% of the gap. These results aren't independent: the hybrids start from r²SCAN's structures and spins, or from each other's, and try no other charge, and r²SCAN takes HSE06's band edges. At a charge of 0 the two hybrids ended in different structures. Each tried the other's only where its notes say so, and no value of r²SCAN's comes from either. At a charge of +5 their spins differ, with a net moment of 2 μB in r²SCAN, 6 μB in HSE06 and 6 μB in DD-RSH-CAM. At a charge of +4 their spins differ, with a net moment of 1 μB in r²SCAN, 1 μB in HSE06 and 5 μB in DD-RSH-CAM. At a charge of +3 their spins differ, with a net moment of 0 μB in r²SCAN, 0 μB in HSE06 and 4 μB in DD-RSH-CAM.", "formation_energy_from_the_elements_in_mid_gap": {"about": "The guest comes from its element at 0 K, and any atom that it replaces returns to its own, so no compound limits their chemical potentials. The Fermi level is in the middle of HSE06's gap, and each method has its own lowest charge there. The elements have r²SCAN's structures and magnetic orders in each method, but for weak moments and moves worth under 0.05 eV, and any change that r²SCAN found in a larger supercell is added in each. Unless it's noted otherwise, the r²SCAN and rev-vdW-DF2 values are VASP's, shifted by our DFT code's difference from it on single points in r²SCAN. The HSE06 value comes from the same code and supercells as its levels, with no dispersion forces. The rev-vdW-DF2 value comes from single points in VASP on r²SCAN's structures and spins, at each charge within 0.5 eV of the lowest in r²SCAN. HSE06's and rev-vdW-DF2's formation energies haven't been checked against measurements. HSE06's value rests on elemental Co, and a hybrid is poorly suited to a magnetic metal.", "r²SCAN": {"program": "VASP, shifted towards our DFT code", "charge": 1, "energy_eV": 2.18}, "HSE06": {"program": "our DFT code", "charge": 1, "energy_eV": 1.45, "by_charge_with_fermi_level_at_valence_band_top_eV": {"+4": -4.91, "+3": -4.84, "+2": -4.18, "+1": -1.38, "0": 3.67, "−1": 8.75, "−2": 14.26}}, "rev-vdW-DF2": {"program": "VASP, shifted towards our DFT code", "charge": 1, "energy_eV": 2.7}, "agreement": {"on_the_sign": "they agree", "spread_eV": 1.25, "spread_as_percent_of_the_mean_size": 59}}, "explaining_quantities": {"about": "These are for the first supercell, and the charges that came out stable, except those whose energy is only an estimate. Each functional relaxes from the last one's structure, and stops once it's predicted to gain under 8 meV more (16 in r²SCAN, after its first step), so distances may be a few hundredths of an Å off its own minimum, or still the last one's. One k-point can split bonds that should be equal, by as much as 6% for a soft centre in a narrow gap, and so a splitting of that size doesn't show a real distortion. A guest's move off its site may be false too. Orbitals are Kohn–Sham ones at the supercell's one k-point, which misses the band edges, and count from that functional's own valence-band top with no correction for the cell's charge, so they aren't transition levels. The nearest atoms needn't all be bonded.", "host_band_edges_on_r²SCAN's_structure_with_the_mean_potentials_aligned": {"r²SCAN": {"valence_band_top_eV": 0.0, "conduction_band_bottom_eV": 4.67}, "HSE06": {"valence_band_top_eV": -0.74, "conduction_band_bottom_eV": 4.92}}, "host_static_permittivity_in_r²SCAN_principal_values": [12.8, 12.8, 12.8], "r²SCAN": {"moments_and_shares": "within VASP's atomic spheres", "by_charge": {"+4": {"nearest_atoms_Å": {"O": [1.95, 1.95, 1.95, 1.95, 1.95, 1.95]}, "largest_move_of_a_host_atom_Å": 0.45, "the_cell's_moment_μB": 1, "moment_on_the_guest_μB": 1.01, "highest_filled_orbital": {"eV": -0.14, "percent_on_the_guest": 2}, "lowest_empty_orbital": {"eV": 0.68, "percent_on_the_guest": 81}}, "+3": {"nearest_atoms_Å": {"O": [2.01, 2.01, 2.01, 2.01, 2.01, 2.01]}, "largest_move_of_a_host_atom_Å": 0.38, "the_cell's_moment_μB": 0, "highest_filled_orbital": {"eV": 0.07, "percent_on_the_guest": 67}, "lowest_empty_orbital": {"eV": 2.34, "percent_on_the_guest": 69}}, "+2": {"nearest_atoms_Å": {"O": [1.92, 1.93, 2.03, 2.04]}, "largest_move_of_a_host_atom_Å": 0.27, "the_cell's_moment_μB": 3, "moment_on_the_guest_μB": 2.5, "highest_filled_orbital": {"eV": 0.69, "percent_on_the_guest": 72}, "lowest_empty_orbital": {"eV": 2.97, "percent_on_the_guest": 84}}, "+1": {"nearest_atoms_Å": {"O": [2.23, 2.25, 2.25, 2.26, 2.27, 2.27], "Y": [2.76, 2.77, 2.77, 2.77, 2.78]}, "largest_move_of_a_host_atom_Å": 0.13, "the_cell's_moment_μB": 2, "moment_on_the_guest_μB": 1.9, "highest_filled_orbital": {"eV": 2.12, "percent_on_the_guest": 90}, "lowest_empty_orbital": {"eV": 4.89, "percent_on_the_guest": 4}}, "-1": {"nearest_atoms_Å": {"O": [1.84, 1.84, 2.78], "Y": [2.34]}, "largest_move_of_a_host_atom_Å": 0.2, "the_cell's_moment_μB": 0, "highest_filled_orbital": {"eV": 3.34, "percent_on_the_guest": 80}, "lowest_empty_orbital": {"eV": 4.86, "percent_on_the_guest": 19}}, "-2": {"nearest_atoms_Å": {"O": [1.84, 1.84], "Y": [2.28, 2.75]}, "largest_move_of_a_host_atom_Å": 0.23, "the_cell's_moment_μB": 1, "moment_on_the_guest_μB": -0.09, "highest_filled_orbital": {"eV": 4.08, "percent_on_the_guest": 21}, "lowest_empty_orbital": {"eV": 4.9, "percent_on_the_guest": 16}}}}, "HSE06": {"moments_and_shares": "Hirshfeld's and Voronoi's, in our DFT code", "by_charge": {"+4": {"nearest_atoms_Å": {"O": [1.93, 1.93, 1.93, 1.93, 1.93, 1.93]}, "largest_move_of_a_host_atom_Å": 0.46, "the_cell's_moment_μB": 1, "moment_on_the_guest_μB": 1.2, "highest_filled_orbital": {"eV": -0.15, "percent_on_the_guest": 0}, "lowest_empty_orbital": {"eV": 2.63, "percent_on_the_guest": 43}}, "+3": {"nearest_atoms_Å": {"O": [2.0, 1.99, 2.0, 2.0, 2.0, 2.0]}, "largest_move_of_a_host_atom_Å": 0.39, "the_cell's_moment_μB": 0, "highest_filled_orbital": {"eV": -0.1, "percent_on_the_guest": 1}, "lowest_empty_orbital": {"eV": 4.09, "percent_on_the_guest": 63}}, "+2": {"nearest_atoms_Å": {"O": [1.93, 1.93, 2.04, 2.04]}, "largest_move_of_a_host_atom_Å": 0.26, "the_cell's_moment_μB": 3, "moment_on_the_guest_μB": 2.56, "highest_filled_orbital": {"eV": 0.11, "percent_on_the_guest": 44}, "lowest_empty_orbital": {"eV": 4.87, "percent_on_the_guest": 71}}, "+1": {"nearest_atoms_Å": {"O": [2.24, 2.26, 2.26, 2.26, 2.27, 2.27], "Y": [2.76, 2.76, 2.76, 2.77, 2.77, 2.77]}, "largest_move_of_a_host_atom_Å": 0.11, "the_cell's_moment_μB": 2, "moment_on_the_guest_μB": 1.87, "highest_filled_orbital": {"eV": 1.83, "percent_on_the_guest": 85}, "lowest_empty_orbital": {"eV": 5.91, "percent_on_the_guest": 2}}, "0": {"nearest_atoms_Å": {"O": [1.81, 1.81, 2.74], "Y": [2.44]}, "largest_move_of_a_host_atom_Å": 0.21, "the_cell's_moment_μB": 1, "moment_on_the_guest_μB": 1.08, "highest_filled_orbital": {"eV": 2.99, "percent_on_the_guest": 67}, "lowest_empty_orbital": {"eV": 5.79, "percent_on_the_guest": 20}}, "-1": {"nearest_atoms_Å": {"O": [1.84, 1.84], "Y": [2.31, 2.8]}, "largest_move_of_a_host_atom_Å": 0.22, "the_cell's_moment_μB": 0, "highest_filled_orbital": {"eV": 3.24, "percent_on_the_guest": 76}, "lowest_empty_orbital": {"eV": 5.78, "percent_on_the_guest": 21}}, "-2": {"nearest_atoms_Å": {"O": [1.84, 1.84], "Y": [2.26, 2.76]}, "largest_move_of_a_host_atom_Å": 0.24, "the_cell's_moment_μB": 1, "moment_on_the_guest_μB": -0.1, "highest_filled_orbital": {"eV": 4.66, "percent_on_the_guest": 24}, "lowest_empty_orbital": {"eV": 5.97, "percent_on_the_guest": 18}}}}, "DD-RSH-CAM": {"moments_and_shares": "Hirshfeld's and Voronoi's, in our DFT code", "by_charge": {"+5": {"is_settled": false, "nearest_atoms_Å": {"O": [1.81, 1.81, 1.84, 1.84]}, "largest_move_of_a_host_atom_Å": 0.51, "the_cell's_moment_μB": 6, "moment_on_the_guest_μB": 3.26, "highest_filled_orbital": {"eV": -0.18, "percent_on_the_guest": 0}, "lowest_empty_orbital": {"eV": 3.61, "percent_on_the_guest": 2}}, "+4": {"nearest_atoms_Å": {"O": [1.88, 1.9, 2.01, 2.06, 2.09, 2.22]}, "largest_move_of_a_host_atom_Å": 0.57, "the_cell's_moment_μB": 5, "moment_on_the_guest_μB": 3.31, "highest_filled_orbital": {"eV": -0.15, "percent_on_the_guest": 0}, "lowest_empty_orbital": {"eV": 3.69, "percent_on_the_guest": 3}}, "+3": {"nearest_atoms_Å": {"O": [1.9, 1.9, 2.11, 2.11, 2.12, 2.12]}, "largest_move_of_a_host_atom_Å": 0.52, "the_cell's_moment_μB": 4, "moment_on_the_guest_μB": 3.31, "highest_filled_orbital": {"eV": -0.03, "percent_on_the_guest": 1}, "lowest_empty_orbital": {"eV": 5.67, "percent_on_the_guest": 70}}, "+2": {"nearest_atoms_Å": {"O": [1.93, 1.93, 2.03, 2.03]}, "largest_move_of_a_host_atom_Å": 0.26, "the_cell's_moment_μB": 3, "moment_on_the_guest_μB": 2.72, "highest_filled_orbital": {"eV": -0.11, "percent_on_the_guest": 0}, "lowest_empty_orbital": {"eV": 7.27, "percent_on_the_guest": 4}}, "+1": {"nearest_atoms_Å": {"O": [2.25, 2.26, 2.26, 2.26, 2.27, 2.28], "Y": [2.75, 2.76, 2.76, 2.76, 2.77, 2.77]}, "largest_move_of_a_host_atom_Å": 0.11, "the_cell's_moment_μB": 2, "moment_on_the_guest_μB": 1.94, "highest_filled_orbital": {"eV": 1.73, "percent_on_the_guest": 86}, "lowest_empty_orbital": {"eV": 7.37, "percent_on_the_guest": 2}}, "0": {"nearest_atoms_Å": {"O": [1.96, 1.97, 2.12], "Y": [2.7]}, "largest_move_of_a_host_atom_Å": 0.19, "the_cell's_moment_μB": 1, "moment_on_the_guest_μB": 1.76, "highest_filled_orbital": {"eV": 4.6, "percent_on_the_guest": 19}, "lowest_empty_orbital": {"eV": 7.35, "percent_on_the_guest": 6}}, "-1": {"nearest_atoms_Å": {"O": [1.84, 1.84], "Y": [2.4, 2.8]}, "largest_move_of_a_host_atom_Å": 0.28, "the_cell's_moment_μB": 0, "moment_on_the_guest_μB": 1.39, "highest_filled_orbital": {"eV": 5.0, "percent_on_the_guest": 23}, "lowest_empty_orbital": {"eV": 7.49, "percent_on_the_guest": 3}}, "-3": {"nearest_atoms_Å": {"O": [1.94, 1.94], "Y": [2.47, 2.71]}, "largest_move_of_a_host_atom_Å": 0.36, "the_cell's_moment_μB": 2, "moment_on_the_guest_μB": 1.75, "highest_filled_orbital": {"eV": 4.95, "percent_on_the_guest": 17}, "lowest_empty_orbital": {"eV": 7.45, "percent_on_the_guest": 9}}}}}, "structure": {"host": {"relaxed_in": "r²SCAN", "relaxed_by": "our DFT code", "cell": {"a": 10.609}, "sites": [["Y", "8a", 0, 0, 0], ["Y", "24d", 0.2826, 0, 0.25], ["O", "48e", 0.0983, 0.1408, 0.6299]], "starting_structure": "a measured one from the Crystallography Open Database"}, "defect_in_r²SCAN": {"supercell_vectors_Å": [[0.0, 0.0, -10.609], [0.0, 10.609, 0.0], [10.609, 0.0, 0.0]], "the_16_nearest_atoms_from_the_guest_by_charge_Å": {"+4": [["O", 1.16, -1.31, -0.84], ["O", -1.16, 1.31, 0.85], ["O", 0.85, 1.16, -1.31], ["O", -1.31, -0.85, -1.16], ["O", -0.85, -1.16, 1.31], ["O", 1.31, 0.85, 1.16], ["Y", 2.87, 0.03, -0.28], ["Y", -0.29, -2.87, -0.03], ["Y", 0.29, 2.87, 0.03], ["Y", -0.03, 0.29, 2.87], ["Y", 0.03, -0.29, -2.87], ["Y", -2.87, -0.03, 0.29], ["O", -3.75, 1.14, -1.31], ["O", 3.75, -1.14, 1.31], ["O", -1.31, 3.75, -1.14], ["O", 1.31, -3.75, 1.14]], "+3": [["O", 1.18, -1.35, -0.9], ["O", -1.35, -0.9, -1.18], ["O", 0.9, 1.18, -1.35], ["O", -1.18, 1.35, 0.9], ["O", 1.35, 0.9, 1.18], ["O", -0.91, -1.18, 1.35], ["Y", 0.29, 2.81, 0.02], ["Y", -0.02, 0.3, 2.81], ["Y", -0.3, -2.81, -0.02], ["Y", 2.82, 0.03, -0.29], ["Y", 0.02, -0.29, -2.82], ["Y", -2.82, -0.02, 0.29], ["O", 3.74, -1.15, 1.3], ["O", -3.74, 1.15, -1.3], ["O", 1.3, -3.75, 1.15], ["O", -1.3, 3.75, -1.15]], "+2": [["O", -1.11, -1.21, -1.01], ["O", 1.1, -1.21, 1.01], ["O", 1.18, 1.01, -1.32], ["O", -1.18, 1.01, 1.32], ["Y", 0.0, 2.63, 0.0], ["O", 1.56, 1.62, 1.38], ["O", -1.57, 1.63, -1.39], ["Y", 0.36, 0.16, 2.81], ["Y", 2.83, 0.18, 0.07], ["Y", -0.37, 0.16, -2.81], ["Y", -2.84, 0.18, -0.08], ["Y", -0.01, -2.99, -0.01], ["O", -1.29, -0.89, 3.82], ["O", 1.27, -0.89, -3.84], ["O", 3.7, -1.34, -1.35], ["O", -3.71, -1.34, 1.34]], "+1": [["O", 1.24, 1.5, 1.09], ["O", 1.51, -1.11, -1.26], ["O", 1.09, -1.26, 1.52], ["O", -1.11, 1.25, -1.52], ["O", -1.54, 1.09, 1.26], ["O", -1.27, -1.53, -1.1], ["Y", 2.75, -0.02, 0.32], ["Y", -0.34, 2.75, 0.01], ["Y", -0.01, 0.32, 2.75], ["Y", -0.02, -0.33, -2.75], ["Y", 0.31, -2.76, -0.01], ["Y", -2.76, 0.0, -0.33], ["O", 3.71, 1.15, -1.29], ["O", 1.28, 3.71, -1.16], ["O", 1.15, 1.28, -3.72], ["O", -1.17, -1.3, 3.72]], "-1": [["O", 0.52, -1.18, -1.31], ["O", 0.52, 1.19, 1.3], ["Y", 2.34, 0.01, -0.01], ["O", -1.92, -1.55, 1.29], ["Y", -0.84, 0.0, 2.66], ["Y", -0.84, 0.02, -2.66], ["O", -1.93, 1.57, -1.31], ["Y", -0.84, -2.67, -0.34], ["Y", -0.84, 2.68, 0.32], ["Y", -3.07, 0.01, -0.01], ["O", -2.36, 1.41, 1.64], ["O", -2.36, -1.39, -1.66], ["O", 3.07, -1.38, 1.65], ["O", 3.07, 1.4, -1.66], ["Y", 1.81, -2.32, -2.69], ["Y", 1.82, 2.34, 2.67]], "-2": [["O", 0.43, -1.19, -1.34], ["O", 0.43, 1.19, 1.34], ["Y", 2.28, 0.0, 0.0], ["Y", -0.92, -0.09, 2.59], ["Y", -0.92, 0.09, -2.59], ["Y", -0.92, 2.62, 0.29], ["Y", -0.92, -2.61, -0.29], ["O", -2.16, -1.62, 1.31], ["O", -2.16, 1.62, -1.31], ["Y", -3.2, 0.0, 0.0], ["O", -2.46, 1.38, 1.64], ["O", -2.47, -1.37, -1.64], ["O", 3.0, -1.4, 1.68], ["O", 3.0, 1.4, -1.68], ["O", 3.35, -1.53, -1.3], ["O", 3.35, 1.53, 1.29]]}}}, "notes": {"on all the methods": ["Charges from +5 to −3 were calculated, in a supercell of 80 atoms whose images lie 10.6 Å apart. There, at one mean-value k-point, away from Γ, VASP relaxed 167 defect structures with PBEsol, and then, with r²SCAN, the best at each charge that the defect held. A relaxation stops, often at its first step in the second functional, once it is predicted to gain under 4 meV more in the first or 8 meV in the second (16 after its first step), and that gain is counted. One that runs out of steps may have up to 50 meV left. The size correction (after Kumagai and Oba) uses a static permittivity of 12.8. Of the structures in PBEsol, 96 began from random places, at charges of +4, +3, +2, +1, 0, −1, −2 and −3. Where PBEsol left other forms near the best there, the lowest few were relaxed in r²SCAN too. Last, nine in PBEsol began from the best structure of a nearby charge. That stage, with its finds carried to nearby charges, lowered the first supercell's own state by 0.13 eV at +2 and 0.40 eV at +1.", "With r²SCAN, VASP also ran the states that are stable or nearly so in a larger supercell, of 160 atoms whose images lie 15.0 Å apart, but not every run there finished and came to rest. So they all keep the first cell's energies.", "Only its likeliest places and some random ones were calculated, so a lower one may have been missed.", "A guest that takes a host atom's site, and leaves that atom between the others, can count as this defect too, but the search often misses such forms. The values aren't compared with those of the two as separate defects, which may cost less.", "Only the nearest neighbours are listed, so longer bonds may be left out.", "Every value leaves out spin–orbit coupling, which in r²SCAN hardly changes the host's gap.", "The host was relaxed with its symmetry kept. On a coarser k-mesh that both codes took, VASP's gap with the supercell's PAW files differs from our DFT code's in HSE06 by −0.007 eV (−0.1%), and in DD-RSH-CAM by −0.018 eV (−0.3%).", "DD-RSH-CAM's share of exact exchange comes from the electronic permittivity in r²SCAN, and wasn't made self-consistent. Fitted to the screening in the random-phase approximation on r²SCAN's bands, its inverse range is 1.37 Å⁻¹.", "The search can still miss a lower structure. In 91 settled defects of a random sample, twelve further random starting structures at each charge that they held lowered the least energy at some Fermi level by over 0.1 eV in 11, in r²SCAN's first supercell. The median of those falls was 0.4 eV (17% of the gap), and the largest 1.9 eV. Counting unstable charges too, 27 of 424 states fell by over 0.1 eV. This record's values include no such further random structures.", "At a charge of +2 and +1, the stage with random starts replaced the search's earlier state, for a gain of under 0.5 eV. That earlier state didn't go on to any larger supercell or hybrid, where it could be the lower. ", "To scale any error here, 0.1 eV is 1.8% of this crystal's gap in HSE06. The tests and other runs of ours that the methods' notes cite mostly used earlier builds of the programs."], "on r²SCAN": ["Aligned by the mean electrostatic potential, HSE06's valence-band top lies 0.74 eV below r²SCAN's, and its conduction-band bottom 0.24 eV above r²SCAN's, whose gap is 4.67 eV with the supercell's settings. Unless it is said below, a deep level stays put while those edges move, so its depth changes by that edge's shift.", "The level (+1/−1) takes more than one electron at once, but there the charge 0 lies 0.03 eV higher, so near that a negative U isn't shown.", "At a charge of +3, it has 6 O at 2.01 Å. At a charge of +2, with three unpaired electrons and 84% of the atoms' spin on one Co, it has 4 O at 1.92 to 2.04 Å. At a charge of +4, with one unpaired electron and 92% of the atoms' spin on one Co, it has 6 O at 1.95 Å. At a charge of +1, with two unpaired electrons and 87% of the atoms' spin on one Co, it has 6 O at 2.23 to 2.27 Å. At a charge of −1, it has 2 O at 1.84 Å.", "At a charge of +2 the defect can capture an electron from the conduction-band bottom, which frees 3.08 eV. The atoms then rearrange, by 28.2 amu^½ Å in mass-weighted distance, and give 1.56 eV to phonons, so the emission peaks at 1.52 eV. Of that relaxation, 0.35 eV is the correction for the cell's size, mostly for the ions' polarisation beyond it. The motion and its forces are only those within the cell. An atom moves by 1.5 Å or more, even to the nearest copy of the final structure. Any error in HSE06's gap passes into these energies. So this capture's relaxation probably includes a step from one well to another, which one pair of parabolas doesn't describe, and no phonon energy, Huang–Rhys factor, barrier or width is given. This isn't the light of a transition within Co's own d or f shells, which wasn't calculated. The electron is taken from its band's edge, though by this method it first traps itself in this crystal, by perhaps 0.41 eV, which would lower the zero-phonon line by as much. In our tests of an earlier version of this method in GaN, emission peaks were 0.15 to 0.9 eV too low, or 4 to 26% of its gap.", "Where Co has a partly filled d or f shell, its levels are less sure, since r²SCAN misplaces such a shell. That near the conduction-band bottom, and at so high a charge, (−1/−2) may not lie in the gap at all, given the error of the correction for the cell's size.", "These numbers aren't settled, and are only for information. With the Fermi level at the valence-band top, the formation energy came out at −3.82 eV at a charge of +5.", "With the Fermi level less than 1.61 eV above the valence-band top its energy is below zero, so it would form until it had pushed the Fermi level back.", "At a charge of −3, where it isn't stable, the last carriers may be the band's own, which only so small a cell holds near the defect. The size correction reaches 2.5 eV, so the energy at a charge of +4 and +3 is less sure. The level (+4/+3) lies inside r²SCAN's own valence band, and would leave the gap if it moved with that edge to HSE06's. The level (−1/−2) lies inside r²SCAN's own conduction band, and would leave the gap if it moved with that edge to HSE06's. By this method, the last hole at a charge of +4 is bound hardly more deeply, if at all, than one that traps itself in the perfect crystal, which gains 0.51 eV with its self-interaction avoided. So it may belong or pass to the host, and that charge may not be stable. By this method, the last electron at a charge of −2 is bound hardly more deeply, if at all, than one that traps itself in the perfect crystal, which gains perhaps 0.41 eV with its self-interaction avoided. So it may belong or pass to the host, and that charge may not be stable. Its structure at a charge of −2 isn't described here, and may differ by bonds that are broken or made. HSE06 often makes so wide a gap too narrow, by a few tenths of an eV or, in the widest, by over 2 eV, so levels may lie further from one edge or both than is given, and one just inside the true gap may be missed. The edges' error also passes into the formation energies of charged states, and of those with a shallow or localised carrier.", "The chemical potentials rest on energies at 0 K in r²SCAN, by our DFT code, of the elements, the host and any competing phases, each relaxed within its symmetry and searched for lower magnetic states in small cells. Those phases were picked from lists of known and predicted crystals by earlier calculations and learned potentials' estimates, so one may have been missed. Unmeasured cells that seem to be only the host with a little of the guest weren't counted."], "on HSE06": ["Our DFT code then relaxed the perfect cell and 19 of the defect's structures in HSE06, on the same lattice. The perfect cell's atoms hardly moved. The valence-band top and the gap of 5.65 eV are HSE06's by our DFT code for the crystal's own cell, whose atoms were relaxed likewise, but on a k-mesh and with its symmetry kept. That hardly changed the gap.", "At each structure's end our DFT code searched for a lower electronic state, with the net spin free. The atoms were held in that search, so it can miss a state that is lower only once they have moved. For the states that count it found none more than 0.03 eV lower.", "At a charge of +5 the defect was also relaxed from the structure and spin that it has in DD-RSH-CAM, which gave the state that counts, whose gain on relaxing is from there. At a charge of +4 the defect was also relaxed from the structure and spin that it has in DD-RSH-CAM, which gave no clearly lower state that it holds tightly. At a charge of +3 the defect was also relaxed from the structure and spin that it has in DD-RSH-CAM, which gave no clearly lower state that it holds tightly. At a charge of −3 the defect was also relaxed from the structure and spin that it has in DD-RSH-CAM, which gave no clearly lower state that it holds tightly. At a charge of −2 the defect was also relaxed from the structure and spin that it has in DD-RSH-CAM, which gave no clearly lower state that it holds tightly. At a charge of −1 the defect was also relaxed from the structure and spin that it has in DD-RSH-CAM, which gave no clearly lower state that it holds tightly. At a charge of 0 the defect was also relaxed from the structure and spin that it has in DD-RSH-CAM, which gave no clearly lower state that it holds tightly.", "As the Fermi level rises through the gap, the defect's charge goes from +4 to +3, then +2, then +1, then 0, then −1, then −2. (+4/+3) lies 0.07 eV above the valence-band top and 5.59 eV below the conduction-band bottom. (+3/+2) lies 0.66 eV above the valence-band top and 4.99 eV below the conduction-band bottom. (+2/+1) lies 2.80 eV above the valence-band top and 2.86 eV below the conduction-band bottom. (+1/0) lies 5.06 eV above the valence-band top and 0.60 eV below the conduction-band bottom. (0/−1) lies 5.07 eV above the valence-band top and 0.58 eV below the conduction-band bottom. (−1/−2) lies 5.52 eV above the valence-band top and 0.14 eV below the conduction-band bottom.", "Counting from the valence-band top, the study from r²SCAN's energies, in the same gap, has (+4/+3) at 0.32 eV; (+3/+2) at 1.10 eV; (+2/+1) at 2.57 eV; (+1/−1) at 4.65 eV; (−1/−2) at 5.55 eV.", "At a charge of +3, it has 6 O at 2.00 Å. At a charge of +4, with one unpaired electron and 83% of the atoms' spin on one Co, it has 6 O at 1.93 Å. At a charge of +2, with three unpaired electrons and 86% of the atoms' spin on one Co, it has 4 O at 1.93 to 2.04 Å. At a charge of +1, with two unpaired electrons and 90% of the atoms' spin on one Co, it has 6 O at 2.24 to 2.27 Å. At a charge of 0, with one unpaired electron and 86% of the atoms' spin on one Co, it has 2 O at 1.81 Å.", "The defect's own relaxation in HSE06 gained 0.15 eV at +5, 0.04 eV at +4, 0.05 eV at +3, 0.01 eV at +2, 0.01 eV at +1, 0.01 eV at 0, 0.03 eV at −1, 0.02 eV at −2 and 0.01 eV at −3.", "At a charge of +2 the defect can capture an electron from the conduction-band bottom, which frees 2.86 eV. The atoms then rearrange, by 28.2 amu^½ Å in mass-weighted distance, and give 1.62 eV to phonons, so the emission peaks at 1.24 eV. Of that relaxation, 0.36 eV is the correction for the cell's size, mostly for the ions' polarisation beyond it. The motion and its forces are only those within the cell. An atom moves by 1.5 Å or more, even to the nearest copy of the final structure. Any error in HSE06's gap passes into these energies. So this capture's relaxation probably includes a step from one well to another, which one pair of parabolas doesn't describe, and no phonon energy, Huang–Rhys factor, barrier or width is given. This isn't the light of a transition within Co's own d or f shells, which wasn't calculated. This hybrid's light, as it's calculated here, wasn't checked against measurement.", "Where Co has a partly filled d or f shell, its levels are less sure, since its starting structures and spins come from semilocal functionals, and a hybrid too can misplace such a shell. That near the valence-band top, and at so high a charge, (+4/+3) may not lie in the gap at all, given the error of the correction for the cell's size. That near the conduction-band bottom, and at so high a charge, (−1/−2) may not lie in the gap at all, given the error of the correction for the cell's size.", "The charge 0 is stable by only 0.01 eV, which is within this method's error, so it may not be stable at all. In the study in r²SCAN, the last hole at a charge of +4 is bound hardly more deeply, if at all, than one that traps itself in the perfect crystal, which gains 0.51 eV with its self-interaction avoided. So it may belong or pass to the host, and that charge may not be stable. In the study in r²SCAN, the last electron at a charge of −2 is bound hardly more deeply, if at all, than one that traps itself in the perfect crystal, which gains perhaps 0.41 eV with its self-interaction avoided. So it may belong or pass to the host, and that charge may not be stable. HSE06 often makes so wide a gap too narrow, by a few tenths of an eV or, in the widest, by over 2 eV, so levels may lie further from one edge or both than is given, and one just inside the true gap may be missed."], "on DD-RSH-CAM": ["Our DFT code then relaxed the perfect cell and 17 of the defect's structures in DD-RSH-CAM, on the same lattice. The perfect cell's atoms moved by up to 0.01 Å, which gained 0.03 eV, and the defect's structures were given the same moves beforehand. The valence-band top and the gap of 7.08 eV are DD-RSH-CAM's by our DFT code for the crystal's own cell, whose atoms were relaxed likewise, but on a k-mesh and with its symmetry kept. That hardly changed the gap. DD-RSH-CAM's share of exact exchange falls from 100% at short range to 27% at long range, which is the inverse of the crystal's electronic permittivity, and is half way between at 0.3 Å.", "At a charge of +5 the last holes include some on the host's atoms, up to 2.9 Å from the guest. Their level of 0.54 eV is hardly deeper, if at all, than that of a hole in the perfect crystal, which we estimate at 1.50 eV. So that charge isn't counted. Whether a charge more positive than +4 is stable isn't known.", "At each structure's end our DFT code searched for a lower electronic state, with the net spin free. The atoms were held in that search, so it can miss a state that is lower only once they have moved. At a charge of +5 the state that counts is that search's, with six unpaired electrons, and lies 0.04 eV below the state with two unpaired electrons from which the search began, which is part of its gain on relaxing. At a charge of +4 the state that counts is that search's, with five unpaired electrons, and lies 0.04 eV below the state with three unpaired electrons from which the search began, which is part of its gain on relaxing. At a charge of +3 the state that counts is that search's, with four unpaired electrons, and lies 1.11 eV below the state with no net spin from which the search began, which is part of its gain on relaxing. At a charge of −1 the state that counts is that search's, with opposed moments and no net spin, and lies 1.05 eV below the state with no net spin from which the search began, which is part of its gain on relaxing. At a charge of −2 the state that counts is that search's, with one unpaired electron, and lies 0.42 eV below the state with one unpaired electron from which the search began, which is part of its gain on relaxing. At a charge of −3 the state that counts is that search's, with two unpaired electrons, and lies 0.65 eV below the state with two unpaired electrons from which the search began, which is part of its gain on relaxing.", "At a charge of +3 the defect was also relaxed from the structure and spin that it has in HSE06, which gave no clearly lower state that it holds tightly. At a charge of −3 the defect was also relaxed from the structure and spin that it has in HSE06, which gave no clearly lower state that it holds tightly. At a charge of 0 the defect was also relaxed from the structure and spin that it has in HSE06, which gave no clearly lower state that it holds tightly. At a charge of −2 the defect was also relaxed from the structure and spin that it has in HSE06, which gave no clearly lower state that it holds tightly. At a charge of −1 the defect was also relaxed from the structure and spin that it has in HSE06, which gave no clearly lower state that it holds tightly.", "As the Fermi level rises through the gap, the defect's charge seems to go from +5 to +4, then +3, then +2, then +1, then 0, then −1, then −3. (+5/+4) isn't settled, and came out 0.54 eV above the valence-band top and 6.54 eV below the conduction-band bottom. (+4/+3) lies 0.70 eV above the valence-band top and 6.38 eV below the conduction-band bottom. (+3/+2) lies 1.35 eV above the valence-band top and 5.73 eV below the conduction-band bottom. (+2/+1) lies 4.89 eV above the valence-band top and 2.19 eV below the conduction-band bottom. (+1/0) lies 6.57 eV above the valence-band top and 0.51 eV below the conduction-band bottom. (0/−1) lies 6.64 eV above the valence-band top and 0.44 eV below the conduction-band bottom. (−1/−3) lies 6.73 eV above the valence-band top and 0.35 eV below the conduction-band bottom. It takes more than one electron at once (negative U), and there the charge −2 lies 0.21 eV higher.", "Counting from the valence-band top, the study from r²SCAN's energies, in HSE06's gap of 5.7 eV, has (+4/+3) at 0.32 eV; (+3/+2) at 1.10 eV; (+2/+1) at 2.57 eV; (+1/−1) at 4.65 eV; (−1/−2) at 5.55 eV. That puts (+4/+3) 5.34 eV, (+3/+2) 4.55 eV, (+2/+1) 3.08 eV, (+1/−1) 1.00 eV and (−1/−2) 0.10 eV below HSE06's conduction-band bottom.", "At a charge of +3, with four unpaired electrons and 82% of the atoms' spin on one Co, it has 6 O at 1.90 to 2.12 Å. At a charge of +4, with five unpaired electrons and 66% of the atoms' spin on one Co, it has 6 O at 1.88 to 2.22 Å. At a charge of +2, with three unpaired electrons and 91% of the atoms' spin on one Co, it has 4 O at 1.93 to 2.03 Å. At a charge of +5, with six unpaired electrons and 54% of the atoms' spin on one Co, it has 4 O at 1.81 to 1.84 Å. At a charge of +1, with two unpaired electrons and 91% of the atoms' spin on one Co, it has 6 O at 2.25 to 2.28 Å.", "The defect's own relaxation in DD-RSH-CAM gained 2.27 eV at +5, 0.81 eV at +4, 1.27 eV at +3, 0.02 eV at +2, 0.01 eV at +1, 0.54 eV at 0, 1.25 eV at −1, 0.49 eV at −2 and 0.71 eV at −3.", "At a charge of +1 the defect can capture a hole from the valence-band top, which frees 4.89 eV. The atoms then rearrange, by 28.2 amu^½ Å in mass-weighted distance, and give 1.36 eV to phonons, so the emission peaks at 3.53 eV. Of that relaxation, 0.33 eV is the correction for the cell's size, mostly for the ions' polarisation beyond it. The motion and its forces are only those within the cell. An atom moves by 1.5 Å or more, even to the nearest copy of the final structure. Any error in DD-RSH-CAM's gap passes into these energies. So this capture's relaxation probably includes a step from one well to another, which one pair of parabolas doesn't describe, and no phonon energy, Huang–Rhys factor, barrier or width is given. This isn't the light of a transition within Co's own d or f shells, which wasn't calculated. This hybrid's light, as it's calculated here, wasn't checked against measurement.", "Where Co has a partly filled d or f shell, its levels are less sure, since its starting structures and spins come from semilocal functionals, and a hybrid too can misplace such a shell. At a charge of +5 the correction for the cell's size is 3.6 eV. It takes the charge as a point, and hasn't been tested here at so high a charge, so what rests on that state is less sure than usual.", "The charge 0 is stable by only 0.03 eV, which is within this method's error, so it may not be stable at all. In the study in r²SCAN, the last hole at a charge of +4 is bound hardly more deeply, if at all, than one that traps itself in the perfect crystal, which gains 0.51 eV with its self-interaction avoided. So it may belong or pass to the host, and that charge may not be stable. In the study in r²SCAN, the last electron at a charge of −3 is bound hardly more deeply, if at all, than one that traps itself in the perfect crystal, which gains perhaps 0.41 eV with its self-interaction avoided. So it may belong or pass to the host, and that charge may not be stable. In our tests on oxides of Zn, Cd or main-group metals, DD-RSH-CAM's gap was usually wider than the measured one, in nine of them by 0.7 eV on average. So this gap may be too wide, and levels may lie nearer one edge or both than is given.", "The search can miss holes that are trapped on separate anions, and the hybrid was given a further start for them only where its notes say so, on one choice of atoms. So a state with several holes may lie lower than any here, by some tenths of an eV or more, which would move or add levels on the valence band's side.", "No charge more positive than +5 was calculated, though it may reach one, so a level may be missing, and the formation energy too high."]}, "run_times": ["HSE06 single point, with a search for lower states, in our DFT code, 2 runs (80 to 81 atoms): 388 to 1,736 s each on 8 vCPUs (AMD EPYC, Intel Xeon).", "HSE06 relaxation, with a search for lower states, in our DFT code, 21 runs (80 to 81 atoms): 232 to 13,805 s each on 8 vCPUs (AMD EPYC, Intel Xeon).", "HSE06 band edges of the host in our DFT code (40 atoms): 54 s on 16 vCPUs (AMD EPYC).", "HSE06 relaxation of the host's own cell in our DFT code (40 atoms): 318 s on 8 vCPUs (Intel Xeon).", "HSE06 band edges of the host in our DFT code (40 atoms): 151 s on 8 vCPUs (Intel Xeon).", "DD-RSH-CAM single point, with a search for lower states, in our DFT code, 2 runs (80 to 81 atoms): 528 to 1,448 s each on 8 vCPUs (AMD EPYC, Intel Xeon).", "DD-RSH-CAM relaxation, with a search for lower states, in our DFT code, 19 runs (80 to 81 atoms): 414 to 34,163 s each on 8 vCPUs (AMD EPYC, Intel Xeon).", "DD-RSH-CAM band edges of the host in our DFT code (40 atoms): 93 s on 16 vCPUs (AMD EPYC).", "DD-RSH-CAM relaxation of the host's own cell in our DFT code (40 atoms): 278 s on 8 vCPUs (AMD EPYC).", "DD-RSH-CAM band edges of the host in our DFT code (40 atoms): 675 s on 8 vCPUs (Intel Xeon).", "HSE06 single point of a reference in our DFT code (2 atoms): 372 s on 8 vCPUs (AMD EPYC).", "r²SCAN single point, with a search for lower states, in our DFT code, 7 runs (80 to 81 atoms): 51 to 607 s each on 8 vCPUs (AMD EPYC, Intel Xeon).", "r²SCAN single point of a reference in our DFT code (2 atoms): 17 s on 8 vCPUs (AMD EPYC).", "G₀W₀ of the host in our DFT code (40 atoms): 73 s on 16 vCPUs (Intel Xeon).", "G₀W₀ of a doped supercell in our DFT code, 2 runs (81 atoms): 93 to 223 s each on 16 vCPUs (AMD EPYC)."]}